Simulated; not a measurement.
{"formula": "V6O13", "space_group": "C2/m", "property": "relaxed structure and ground state", "method": {"name": "optB86b-vdW", "program": "VASP 6.6.1", "in_general": "The crystal is relaxed with density functional theory in VASP, a plane-wave PAW code, using optB86b-vdW, a nonlocal van der Waals functional, with spin. DFT starts from a learned potential's guess (PET-MAD or PET-OMat) where that lies near the starting structure, and from the starting structure too where the guess goes far. A few collinear magnetic orders are tried wherever a moment survives, and the relaxation keeps the starting symmetry unless such an order lowers it. All this is at 0 K, for perfectly ordered crystals, without zero-point energy, spin–orbit coupling or a Hubbard U. VASP gives the energies, forces and stresses, and our own optimiser moves the atoms and the cell, with the stress corrected for the finite cutoff.", "caveats": ["This functional's exchange is a GGA's, which makes a magnetic insulator's gap far too narrow, or closes it. In our test rev-vdW-DF2 gave NiCl₂ 1.0 eV, where HSE06 gave 4.2.", "The ground state's runs didn't search the filling of the open d or f shell, so a state of lower energy, perhaps with a gap, may have been missed."]}, "notes": ["This functional's exchange is a GGA's, which makes a magnetic insulator's gap far too narrow, or closes it. In our test rev-vdW-DF2 gave NiCl₂ 1.0 eV, where HSE06 gave 4.2."], "structure": {"cell": {"a": 11.861, "b": 3.673, "c": 10.121, "beta": 100.73}, "sites": [["V", "4i", 0.0887, 0, 0.6363], ["V", "4i", 0.1473, 0, -0.0028], ["V", "4i", 0.2098, 0, 0.3627], ["O", "2a", 0, 0, 0], ["O", "4i", 0.0644, 0, 0.4082], ["O", "4i", 0.1145, 0, 0.8041], ["O", "4i", 0.1772, 0, 0.1974], ["O", "4i", 0.2539, 0, 0.5949], ["O", "4i", 0.3209, 0, 0.9992], ["O", "4i", 0.3799, 0, 0.3866]], "relaxed_in": "optB86b-vdW", "starting_structure": "a measured one from the Crystallography Open Database", "before_relaxation": {"space_group": "C2/m", "cell": {"a": 11.922, "b": 3.68, "c": 10.138, "beta": 100.87}, "sites": [["V", "4i", 0.0874, 0, 0.6369], ["V", "4i", 0.1482, 0, 0.0004], ["V", "4i", 0.2132, 0, 0.3651], ["O", "2a", 0, 0, 0], ["O", "4i", 0.0626, 0, 0.4086], ["O", "4i", 0.114, 0, 0.8031], ["O", "4i", 0.1782, 0, 0.2006], ["O", "4i", 0.251, 0, 0.5923], ["O", "4i", 0.3212, 0, 0.9948], ["O", "4i", 0.3819, 0, 0.3878]]}}, "values": {"volume_Å3_per_atom": 11.4, "density_g_per_cm3": 3.94, "formation_energy_eV_per_atom": -2.509, "band_gap_eV": 0.0, "magnetic_order": "antiferromagnetic", "net_spin_moment_μB_per_formula_unit": 0.0, "largest_atomic_spin_moment_μB": 0.7}, "measured": ["Measured at an unlisted temperature: a = 11.922 Å, b = 3.680 Å, c = 10.138 Å and β = 100.87° (Dernier, Materials Research Bulletin 9, 955, 1974; COD 1542187). The relaxed volume is 0.8% smaller. In the measured cell, the relaxed fractional coordinates put every atom within 0.05 Å of its measured place."], "notes_on_the_results": {"notes": ["Relaxed V₆O₁₃: space group C2/m, 19 atoms in the primitive cell, 11.40 Å³ per atom, 3.94 g/cm³", "Neighbours: V1 and V2 have 6 O at 1.67 to 2.27 Å [VO₆ octahedron, uneven bonds, angles 75 to 104°]. V3 has 6 O (1 at 1.65, 4 at 1.87 to 1.99 and 1 at 2.31 Å) [VO₆ octahedron, uneven bonds, angles 77 to 103°]. O1 has 2 V at 1.75 Å (180° apart). O2 has 3 V (1 at 1.79, 1 at 1.87 and 1 at 2.27 Å, the nearest two 152° apart). O3 and O4 have 2 V (1 at 1.65 to 1.67 and 1 at 1.92 to 1.99 Å) (177 to 179° apart). O5 has 4 V (2 at 1.92, 1 at 2.08 and 1 at 2.31 Å). O6 and O7 have 3 V at 1.87 to 2.06 Å. The shortest V–V distance is 3.01 Å.", "Formation energy: −2.509 eV per atom, from bcc V (space group Im-3m) and O₂ molecules.", "Magnetism: undecided, since the lowest states are too close to rank with confidence. One has a net moment of 3.9 μB per formula unit, and the results here are for another, which is antiferromagnetic, with no net moment. Spins are parallel out to 3.04 Å, and opposed in all of the V1–V1 pairs at 3.14 Å and in all of the V3–V3 pairs at 3.32 Å. The spins form (001) layers 2.7 to 3.6 Å apart, three up and three down. The pairs that O bridges at over 140° are V–O–V at 3.51 to 3.67 Å (147 to 180°), all parallel. The moments within atomic spheres, whose radii are about 0.4 of each atom's shortest bond and so grow with it, are V1 ±0.38, V2 ±0.70, V3 ±0.45, O1 ±0.11, O2 ±0.05, O3 ±0.05, O4 ±0.06, O6 ±0.05 μB.", "This is the lowest state found from 45 collinear starts. On the structure to which parallel spins first relaxed, rougher runs with fewer k-points give the states these energies in meV per V, by the share of pairs that are opposed: all of V1–V3 at 3.01 Å, none of V1–V1 at 3.14 Å, none of V1–V2 at 3.57 Å and none of V2–V3 at 3.62 Å, −20; all of V1–V3 at 3.01 Å, all of V1–V1 at 3.14 Å, none of V1–V2 at 3.57 Å and none of V2–V3 at 3.62 Å, −19.8; parallel, −18.2; this order (none of V1–V3 at 3.01 Å, all of V1–V1 at 3.14 Å, none of V1–V2 at 3.57 Å and none of V2–V3 at 3.62 Å), −17.5; no moments, 0. With each relaxed and with the full k-points, this state lies within 0.1 meV per V of parallel spins. The order that is lowest in the list ends 0.3 meV per V above this one. The list leaves out further states, from −15.3 up.", "Parallel spins gain 27 meV per V over the state without moments, to which they first led, when they are relaxed from the opposed order's symmetrised structure and larger moments. That shifts atoms by up to 0.04 Å, and the gain includes any tilts or other moves that come with it. The comparison of the orders is with that state.", "Band gap (optB86b-vdW): none, so it is a metal. The density of states at the Fermi level, averaged over about 0.1 eV, is 0.39 per eV per atom."]}, "run_times": {"this_calculation": ["VASP, optB86b-vdW single point, 57 runs: from 88 s (19 atoms, 80 k-points, light settings) to 2.3 h (38 atoms, 48 k-points, spin-polarised, light settings) on 32 vCPUs, summing to 13 h.", "The learned potential PET-OMat, finite-difference Hessian to precondition DFT's relaxation, 15 runs: from 8 s (19 atoms) to 21 s (38 atoms) on 4 vCPUs, summing to 3.8 min.", "VASP, optB86b-vdW relaxation, 16 runs: from 15 min (19 atoms, 108 k-points, spin-polarised, 4 steps) to 6.4 h (38 atoms, 54 k-points, spin-polarised, 12 steps) on 32 vCPUs, summing to 22 h.", "VASP, optB86b-vdW single point with band energies (38 atoms, 144 k-points, bands at 105 k-points, spin-polarised): 94 min on 32 vCPUs (AMD EPYC).", "Together these used 1199 vCPU-hours."]}}